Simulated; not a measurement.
{"fragment": "WF2", "formula": "WF2", "face": "W(110)", "about": "Part of a network of reactions for the thermal atomic layer deposition of W on itself. The slab was cut from the crystal at rev-vdW-DF2's lattice (a = 3.172 Å), and is 6.7 Å thick, with its lowest 50% of atoms held. In rev-vdW-DF2's tests of this slab with Cl, CO and an adatom, a finer k-mesh than the energies' moved an energy of adsorption by up to 0.04 eV (2.1%), a wider cell (where the site was the same) by 0.010 eV (0.5%), and more held layers by 0.02 eV (0.8%), where the percentages are of those energies' mean size.", "method": "Plane-wave PAW DFT. rev-vdW-DF2 made the structures and vibrations, from starts that learned potentials proposed, and r²SCAN+rVV10, optB88-vdW and RPBE are single points on those structures. optB88-vdW is close kin to rev-vdW-DF2, so their agreement shows little, and RPBE has no dispersion, so it binds large fragments too weakly. A star marks what is adsorbed. Each fragment is alone in its cell on a clean face, where a film that grows is crowded and rough. Energies are electronic, with no zero-point energy unless they say so. The slab is W64, with its lowest 32 atoms held, in a cell of 1.14 nm² by 22.5 Å, with a dipole correction. Its k-mesh is 3×3 for structures and 3×3 for energies, which are extrapolated from a Gaussian smearing of 0.2 eV. Each energy had a search for lower electronic states. rev-vdW-DF2's also tested for a magnet, and the other methods have spin only where it found one. Free molecules and solids were relaxed in rev-vdW-DF2 too, in cells and meshes of their own, and each method has one cutoff for them and the slab. Atoms count as bonded within 1.22 times the sum of their covalent radii plus 0.1 Å, and hollows of different stacking aren't told apart. Wavenumbers are with the slab held still, so by the reduced mass the stretch of a bond to one of its atoms is too low, by up to about half where that atom is much the lighter.", "search": "The learned potential PET-MAD relaxed 112 starts, which were made by docking it at random sites. It then tried 64 changes to the lowest. Another learned potential relaxed 144 more starts. DFT relaxed 3 of the proposed structures.", "known_errors": ["Against 9 binding energies of H, O and small molecules on Ru, Rh and Ir, derived from measurements, the mean absolute error was 0.33 eV (29% of the mean size) in rev-vdW-DF2, 0.49 (43%) in r²SCAN+rVV10, 0.33 (29%) in optB88-vdW and 0.29 (25%) in RPBE. In rev-vdW-DF2, all of them were too strong. RPBE's error is mostly that of NH₃ and two alkanes, which it binds too weakly or not at all. In rev-vdW-DF2, 7 differences between them of over 0.2 eV (0.61 on average) were 25% off, and 100% had the right sign. So rev-vdW-DF2 missed our pass mark (0.2 eV and 25%, with differences under 50% off and 85% right in sign). Trends between faces are barely tested. No measured case had a halogen, a precursor or a large ligand, or was on Mo or a compound.", "In all 26 whole reactions that were checked against tabulated enthalpies (of metal halides, carbonyls and RuO₄), all four methods put the way from the gaseous precursor to the film too far uphill, by a mean 1.6 to 1.9 eV a molecule (47% to 57% of the mean size). Their spread doesn't show this error, and how it's shared among the steps is unknown.", "A random 75 early fragments were searched again, about three times as hard and from another seed. In rev-vdW-DF2 that found a state over 0.1 eV lower (3% of a mean formation energy) in 6 of them, by at most 0.8 eV. The larger ones among them had had about 50 to 65 starts on PET-MAD, where later ones have 112."], "first_starts_that_became_something_else_on_PET-MAD": {"WF* + F*": 23}, "formation_energy_eV": {"reaction": "W(solid) + 2 HF(g) → WF2* + H2(g)", "rev-vdW-DF2": -1.94, "r²SCAN+rVV10": -2.19, "optB88-vdW": -2.16, "RPBE": -1.44, "range": "0.75 eV, 39% of their mean size (0.25 eV without RPBE)", "signs": "agree"}, "in_rev-vdW-DF2": {"bonded": "W to 4 W; F to 1 W (×2)", "bonds_to_the_slab_Å": {"W1–W(s)": [2.52, 2.52, 2.92, 2.92], "F2–W(s)": [2.33], "F3–W(s)": [2.33]}, "own_bonds_Å": {"W1–F2": 1.96, "W1–F3": 1.96}, "bader_charge_e": -0.68, "bader_charges_e": {"W1": 0.72, "F2": -0.7, "F3": -0.7}, "work_function_eV": {"clean": 5.02, "with_it": 4.8}, "d_band_centre_of_the_bonded_atoms_when_clean_eV": 0.0, "largest_move_of_a_slab_atom_Å": 0.1, "wavenumbers_cm-1": "84 97 144 155 155 187 215 516 525", "poses_and_their_eV_above_it_on_the_structures_mesh": [["W to 4 W; F to 1 W (×2)", 0.0], ["W to 3 W; F to 1 W", 0.49]], "structure_Å": "W1 0.00 0.00 1.94; F2 1.56 -1.10 2.40; F3 -1.56 1.10 2.40; W(s) -0.93 -1.32 0.01; W(s) -1.85 1.31 0.10; W(s) 1.85 -1.31 0.10; W(s) 0.93 1.32 0.01"}, "run_times": ["a search for a fragment's poses with the learned potential PET-MAD (67 atoms): 241 s on 16 vCPUs (AMD EPYC).", "relaxations with a learned potential, and not DFT (67 atoms): 12 s on one shared H100.", "rev-vdW-DF2 relaxation of a slab, 4 runs (64 to 67 atoms): 78 to 218 s each on 16 vCPUs (AMD EPYC, Intel Xeon).", "rev-vdW-DF2 single point on a slab, with a search for lower electronic states, 3 runs (64 to 67 atoms): 35 to 337 s each on 16 vCPUs (AMD EPYC).", "r²SCAN+rVV10 single point on a slab, with a search for lower electronic states, 2 runs (64 to 67 atoms): 196 to 304 s each on 16 vCPUs (Intel Xeon).", "optB88-vdW single point on a slab, with a search for lower electronic states, 2 runs (64 to 67 atoms): 64 to 75 s each on 16 vCPUs (AMD EPYC, Intel Xeon).", "RPBE single point on a slab, with a search for lower electronic states, 2 runs (64 to 67 atoms): 36 to 52 s each on 16 vCPUs (AMD EPYC).", "rev-vdW-DF2 force constants of an adsorbate by finite differences in the DFT code (67 atoms): 898 s on 16 vCPUs (Intel Xeon)."]}